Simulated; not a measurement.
{"formula": "BaLaAuS3", "space_group": "Pnma", "property": "orbital make-up of the electronic states", "method": {"name": "r²SCAN+rVV10, with Löwdin's projections of the states", "program": "our DFT code", "known_error": "In our tests on 61 crystals, our DFT code and VASP agreed within 0.05 eV on a centre and 1 point on a share nine times in ten, but another choice of orbitals often changes a share by 10 to 60% of itself, and typically moves a centre by 0.1 eV, or by 0.3 for an early metal's d and 0.7 for a metal's p."}, "notes": ["Our DFT code projects the states on free atoms' orbitals, made orthogonal by Löwdin's method, and our own script averages over energy, so counts and shares are approximate.", "A shell's centre is the mean energy of the middle 80% of its filled states, over all its element's atoms, and its marks are the means around their 10% and 90% points. Its count includes its share of the bonds, so a formally empty shell has one too.", "Energies are from the valence-band top, and states are counted down to −12 eV, or −17 for Ba 5p, La 5d and S 3p. A shell may have gaps between its marks, so its centre is a mean and needn't be a level. Weight in a distant band can pull a mark far out, and the centre too.", "The shares of the highest filled and the lowest empty state are means over any states that are degenerate with them. Those within 0.3 eV can differ, since a flatter band nearby can outweigh that state.", "The rest of the states lies in shells that aren't named, such as most elements' outer s, or in no orbital, as between the atoms. Most metals' empty p shells aren't projected on, so their neighbours' counts and shares take in part of that weight.", "The empty d shell of Ba is projected on for the shares, and not for the counts.", "The d shells of Ba and La are wide enough to take in part of the neighbours' states, so their weight in the filled states can be too high.", "The f shell of La is empty in the free atom, so its count is mixed in from other states, and its weight in the filled states depends much on the projection.", "r²SCAN puts the empty f levels of La too low, so their share of the lowest empty states can be too high.", "These states are calculated without spin–orbit coupling, which would split Au 5d and Ba 5p.", "The remaining notes are on the crystal's structure and ground state.", "The gap in r²SCAN+rVV10 is typically 20 to 30% too narrow, by our tests."], "structure": {"cell": {"a": 10.695, "b": 4.205, "c": 13.652}, "sites": [["Ba", "4c", 0.2409, 0.25, 0.003], ["La", "4c", 0.4952, 0.25, 0.7537], ["Au", "4c", 0.2544, 0.25, 0.284], ["S", "4c", 0.0679, 0.25, 0.393], ["S", "4c", 0.247, 0.25, 0.6713], ["S", "4c", 0.4457, 0.25, 0.3885]], "relaxed_in": "r²SCAN+rVV10", "starting_structure": "a calculated one from the Open Quantum Materials Database"}, "values": {"filled_shells": {"Ba 5p": {"electrons_per_atom": 6.0, "centre_eV": -12.49, "lower_mark_eV": -13.2, "upper_mark_eV": -11.5}, "La 5d": {"electrons_per_atom": 1.9, "centre_eV": null, "lower_mark_eV": null, "upper_mark_eV": -1.0}, "La 4f": {"electrons_per_atom": 0.2, "centre_eV": -1.36, "lower_mark_eV": -4.7, "upper_mark_eV": -0.3}, "Au 5d": {"electrons_per_atom": 9.7, "centre_eV": -3.53, "lower_mark_eV": -4.6, "upper_mark_eV": -0.9}, "S 3p": {"electrons_per_atom": 4.9, "centre_eV": -2.26, "lower_mark_eV": -4.6, "upper_mark_eV": -0.6}}, "shares_within_0.3_eV_of_the_valence_band_top_percent": {"S 3p": 65, "Au 5d": 24, "La 4f": 4, "Ba 5d": 2, "La 5d": 2, "the rest": 3}, "shares_within_0.3_eV_of_the_conduction_band_bottom_percent": {"La 5d": 42, "Ba 5d": 27, "S 3p": 9, "La 4f": 4, "Au 5d": 4, "the rest": 15}, "shares_of_the_highest_filled_state_percent": {"S 3p": 70, "Au 5d": 22, "La 4f": 5, "Ba 5d": 2, "the rest": 2}, "shares_of_the_lowest_empty_state_percent": {"La 5d": 50, "Ba 5d": 30, "S 3p": 8, "Au 5d": 7, "the rest": 5}}, "ground_state": {"method": "r²SCAN+rVV10", "program": "our DFT code", "energy_above_hull_meV_per_atom": 27, "magnetic_order": "none"}, "notes_on_the_results": {"notes": ["Part of La 5d lies far down, among the s bands, which pull its lower mark down to −11.7 eV, and can pull its centre too, which comes out at −3.47 eV, so neither is given as a value.", "The highest energy at which Ba 5p holds most of the states is −12.31 eV, with no empty range between that and the next filled states."]}, "run_times": {"this_property": ["Our DFT code, r²SCAN+rVV10 single point with density of states, 2 runs (24 atoms, 54 k-points, 312-point k-mesh for the density of states): 63 to 77 s each on 16 vCPUs (AMD EPYC).", "Of these, the runs added for the analysis of the shells (methods run: r²SCAN+rVV10) used 17 vCPU-minutes.", "Of these, the runs added for the analysis of the band edges (methods run: r²SCAN+rVV10) used 21 vCPU-minutes.", "A calculation may also rest on runs that weren't added for it."]}}